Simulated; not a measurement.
{"formula": "Sr5CaO6", "space_group": "C2/m", "property": "pair of antisites", "of": {"defect": "Ca and Sr on each other's sites", "charge": 0}, "method": {"name": "r²SCAN supercell, relaxed in a fixed cell", "program": "dft", "known_error": "It wasn't checked against measurement; in our tests larger cells changed it by up to 0.52 eV, and may change it by more where the two atoms aren't neighbours or leave their sites."}, "notes": ["Two nearby atoms of unlike elements, from among Ca and Sr, were exchanged in a supercell of 60 atoms that repeats every 10.2 Å, and all atoms were relaxed in the fixed cell.", "Only the neutral defect was calculated, though in a crystal with a gap a charged one may cost less.", "An element's sites are numbered in the order in which the structure lists them.", "The remaining notes are on the crystal's structure and ground state.", "The gap in r²SCAN is typically 20 to 30% too narrow, by our tests."], "structure": {"cell": {"a": 6.251, "b": 10.829, "c": 6.247, "beta": 109.48}, "sites": [["Sr", "2a", 0, 0, 0], ["Sr", "4g", 0, 0.3349, 0], ["Sr", "4h", 0, 0.1669, 0.5], ["Ca", "2d", 0, 0.5, 0.5], ["O", "4i", 0.2581, 0, 0.744], ["O", "8j", 0.2436, 0.3383, 0.7456]], "relaxed_in": "r²SCAN", "starting_structure": "a calculated one from the Alexandria database"}, "values": {"energy_to_exchange_two_nearby_atoms_eV": 0.01}, "ground_state": {"method": "r²SCAN", "program": "dft", "energy_above_hull_meV_per_atom": 17, "magnetic_order": "none"}, "notes_on_the_results": {"notes": ["The cheapest pair is Ca–Sr3 (3.61 Å), whose exchange takes 0.01 eV.", "The mean distance to the atoms that were nearest to each site goes from 2.48 to 2.56 Å with Sr on Ca's site (6 O) and from 2.56 to 2.48 Å with Ca on Sr3's site (6 O).", "The crystal's gap in r²SCAN is 3.83 eV, and the swap leaves no level deep in it, and no free electrons or holes.", "A learned potential (PET-OMat) gave DFT its first guesses, and found no other low minimum by pushing the atoms around this pair, leaving aside any in which it goes back. Also relaxed: Ca–Sr1 (3.61 Å), 0.01 eV higher; Ca–Sr2 (3.60 Å), 0.01 eV higher."]}, "run_times": {"this_property": ["The learned potential PET-OMat, relaxations of a supercell with an antisite pair (60 atoms, 3 defect positions): 22 s on 16 vCPUs (AMD EPYC).", "r²SCAN relaxation in a fixed cell, 4 runs (60 atoms, 6 k-points): from 16 s (3 steps) to 19 s (4 steps) on 16 vCPUs (AMD EPYC), summing to 69 s.", "r²SCAN single point, 9 runs (60 atoms): from 25 s (6 k-points, spin-polarised) to 41 s (24 k-points) on 16 vCPUs (AMD EPYC), summing to 4.5 min.", "r²SCAN single point, 2 runs (12 atoms): 7 s (30 k-points) and 13 s (120 k-points) on 4 vCPUs (AMD EPYC).", "Together these used 97 vCPU-minutes.", "Its runs, timed or not, include those on the perfect crystal."]}}